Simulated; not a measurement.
{"formula": "Rh3SnH", "space_group": "Pm-3m", "property": "plasma frequency and Fermi velocity", "method": {"name": "r²SCAN", "program": "The DFT code and BoltzTraP2 26.3.1", "known_error": "In our tests on 28 metals, its plasma frequencies missed the measured ones by 13% in the median and were mostly too high, most of all in the magnets Fe and FeSn, at 1.7 and 2.6 times the measured."}, "notes": ["BoltzTraP2 interpolated the bands from 140 irreducible k-points. The sums over the Fermi surface are at 300 K, without spin–orbit coupling. The plasma frequency is Drude's, unscreened. All electrons are taken to have one mean free path λ, which isn't calculated. Correlations that make electrons heavier are left out."], "structure": {"cell": {"a": 3.968}, "sites": [["Rh", "3c", 0, 0.5, 0.5], ["Sn", "1a", 0, 0, 0], ["H", "1b", 0.5, 0.5, 0.5]], "relaxed_in": "r²SCAN", "starting_structure": "a calculated one, made by putting other elements into a structure from the Materials Project or the Crystallography Open Database and relaxing it with the learned potential PET-OMat"}, "values": {"plasma_frequency_eV": 4.01, "rms_fermi_velocity_1e5_m_per_s": 3.87, "resistivity_times_mean_free_path_1e-16_ohm_m2": 12.4}, "ground_state": {"method": "r²SCAN", "program": "dft", "energy_above_hull_meV_per_atom": 0, "magnetic_order": "none"}, "notes_on_the_results": {"notes": ["On their own k-mesh, these sums have 0.51 states per eV and atom at the Fermi level."]}, "run_times": {"this_property": ["r²SCAN single point with band energies, 3 runs (5 atoms, 686 k-points): from 3 s (bands at 60 k-points) to 6 s (bands at 320 k-points) on 4 vCPUs (AMD EPYC), summing to 13 s.", "BoltzTraP2, band interpolation and Boltzmann transport, 2 runs (5 atoms, 7 bands): 3 s (60 irreducible k-points) and 3 s (140 irreducible k-points) on 4 vCPUs (AMD EPYC).", "Together these used 76 vCPU-seconds."]}}